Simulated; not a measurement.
{"series": "XPS lines: interstitial H beside site 153 in a stack of SiO₂ on Si(001) (model 3), and in stacks of the same bonding, by the stack's biaxial strain", "what_changes": "the stack's biaxial strain. The atom with the hole differs too, as each member says", "about": "These values are gathered from the members' own records, and the series may have further members that aren't given here. A pair of members is compared in the methods that have both. The methods disagree on it if two put it in opposite orders, each by more than any stated margin, and it's otherwise too close to tell if one is within that margin. Signs are counted likewise. A percentage is null where the mean size is within the margin. Agreement between methods doesn't show that they're right.", "quantities": [{"quantity": "the change that the defect makes in an atom's O 1s binding energy, in eV, with the defect in charge +1", "methods_and_checks": ["XPS binding energies by ΔSCF in VASP 6.6.1, with plane waves to 420 eV and PAW potentials, in the screened hybrid HSE06, the meta-GGA r²SCAN and the GGA PBEsol, each self-consistent. A binding energy is the total energy with one core electron taken from one atom, less the ground state's, with the atoms held. The valence electrons relax about the hole. The hole is spherical and has no spin, and the other core electrons are frozen, so there are no multiplets, spin–orbit splittings, satellites or widths. The structures were relaxed beforehand in our DFT code's HSE06. The runs have the one k-point (¼, ¼, ¼). The electron leaves the cell, and the hole's periodic images are removed by this study's own solution of Komsa and Pasquarello's model, with the layers' calculated optical permittivities. That leaves a lone hole at its nearest interface, with the thick layer on each side going on for ever, and with any layer of under 8.5 Å between them as it is. No layer has free carriers. The defect has the lowest form that a search found near its site, from starts that were built by rule or proposed by learned potentials. It's named as it was built, and its bonds show what it became. Only a few of the added and near atoms have a hole. Most near ones were picked for a bond to an added atom or for the largest change of their potential in our DFT code, so they aren't typical. Each charge has the spin that a search for lower electronic states found in our DFT code, and keeps it with the hole. Of the charges that stayed at the defect, those given are up to three that HSE06 has lowest as the Fermi level crosses the gap of Si, with the one at its top, and the neutral one of a bare O vacancy. None under −4 was tried, and those over +4 only for some impurities and added protons. The defect's own images are removed by that model too, with static permittivities, and its cell is lined up with the clean stack at the far atoms. Each binding energy is calculated as a difference from the same line in a gas, and put on an absolute scale by the measured O 1s at 539.9 eV in H₂O (as given in Huang, J. Chem. Theory Comput., 20, 7990, 2024). A shift uses no measured value. The valence edge of Si is its bulk's, at the layer's middle in the clean stack, in each functional's own bands, and a crystal's includes spin–orbit coupling. Its distance from this cell's last filled level is our DFT code's, with r²SCAN's for PBEsol. A measurement from the Fermi level is higher by that level's height over the edge. Against measurements, this study's HSE06 values (r²SCAN's at metals) were off on average by 0.32 eV (28.4%) in 55 shifts of atoms at interfaces or defects (with the right sign in 50 of the 51 of 0.3 eV or more), 0.33 eV (12.1%) in 16 shifts between layers (with the right sign in 16 of the 16 of 0.3 eV or more) and 0.42 eV (42% of a typical shift of 1 eV) in 38 lines counted from another element's or from a metal's Fermi level. Our marks are 25% with nine right signs in ten for each of the first two groups, and 0.5 eV for the third. By those, the first misses. Without GeO₂'s values, whose miss led us to change Ge's PAW file, the first group was 0.29 eV (26.6%) off, and the first misses. 49 more measured values have no calculated one. A measured peak's assignment to a bonding is itself often inferred, and some were measured on another shell, as Ga's and Ge's 3d. Of the shifts in the first two groups, O's 12 were 0.50 eV (32.1%) off. As a test of the frozen core, HSE06's shifts between gas molecules were set against all-electron ΔSCF in PySCF: O 1s was, on average over 15 shifts, 0.02 eV (1%) off. Each value is one atom's, in one small model, and atoms of one bonding differ by a few tenths of an eV in a glass. The core is frozen but for the hole."], "members": [{"member": "+1.5%: interstitial H, 4.7 Å into the amorphous SiO₂ from interface 1: O163, 6.0 Å from the defect's centre, with bonds to two Si", "HSE06": 0.46, "r²SCAN": 0.46, "PBEsol": 0.42}, {"member": "+1.5%: interstitial H, 4.7 Å into the amorphous SiO₂ from interface 1: O198, bonded to the added H, with bonds to two Si and one H", "HSE06": 3.2, "r²SCAN": 3.15, "PBEsol": 2.98}, {"member": "-1.5%: interstitial H, 4.8 Å into the amorphous SiO₂ from interface 1: O176, 5.7 Å from the defect's centre, with bonds to two Si", "HSE06": 0.59, "r²SCAN": 0.57, "PBEsol": 0.52}, {"member": "-1.5%: interstitial H, 4.8 Å into the amorphous SiO₂ from interface 1: O198, bonded to the added H, with bonds to two Si and one H", "HSE06": 3.12, "r²SCAN": 3.08, "PBEsol": 2.91}, {"member": "0%: interstitial H, 4.8 Å into the amorphous SiO₂ from interface 1: O169, 5.5 Å from the defect's centre, with bonds to two Si", "HSE06": 0.55, "r²SCAN": 0.54, "PBEsol": 0.49}, {"member": "0%: interstitial H, 4.8 Å into the amorphous SiO₂ from interface 1: O198, bonded to the added H, with bonds to two Si and one H", "HSE06": 3.17, "r²SCAN": 3.13, "PBEsol": 2.95}], "agreement": {"margin": 0.1, "all methods": {"on_each_member's_sign": {"agree": 6, "disagree": 0}, "on_each_pair's_order": {"agree": 9, "disagree": 0, "too_close_to_tell": 6}}, "r²SCAN against HSE06": {"on_each_member's_sign": {"agree": 6, "disagree": 0}, "on_each_pair's_order": {"agree": 10, "disagree": 0, "too_close_to_tell": 5}, "mean_difference": -0.0267, "mean_absolute_difference_as_percent_of_the_mean_size": 1.4, "mean_absolute_difference_in_changes_between_members_as_percent_of_their_mean_size": 1.5}, "PBEsol against HSE06": {"on_each_member's_sign": {"agree": 6, "disagree": 0}, "on_each_pair's_order": {"agree": 9, "disagree": 0, "too_close_to_tell": 6}, "mean_difference": -0.137, "mean_absolute_difference_as_percent_of_the_mean_size": 7.4, "mean_absolute_difference_in_changes_between_members_as_percent_of_their_mean_size": 6.3}}}, {"quantity": "the change that the defect makes in an atom's Si 2p binding energy, in eV, with the defect in charge +1", "methods_and_checks": ["XPS binding energies by ΔSCF in VASP 6.6.1, with plane waves to 420 eV and PAW potentials, in the screened hybrid HSE06, the meta-GGA r²SCAN and the GGA PBEsol, each self-consistent. A binding energy is the total energy with one core electron taken from one atom, less the ground state's, with the atoms held. The valence electrons relax about the hole. The hole is spherical and has no spin, and the other core electrons are frozen, so there are no multiplets, spin–orbit splittings, satellites or widths. The structures were relaxed beforehand in our DFT code's HSE06. The runs have the one k-point (¼, ¼, ¼). The electron leaves the cell, and the hole's periodic images are removed by this study's own solution of Komsa and Pasquarello's model, with the layers' calculated optical permittivities. That leaves a lone hole at its nearest interface, with the thick layer on each side going on for ever, and with any layer of under 8.5 Å between them as it is. No layer has free carriers. The defect has the lowest form that a search found near its site, from starts that were built by rule or proposed by learned potentials. It's named as it was built, and its bonds show what it became. Only a few of the added and near atoms have a hole. Most near ones were picked for a bond to an added atom or for the largest change of their potential in our DFT code, so they aren't typical. Each charge has the spin that a search for lower electronic states found in our DFT code, and keeps it with the hole. Of the charges that stayed at the defect, those given are up to three that HSE06 has lowest as the Fermi level crosses the gap of Si, with the one at its top, and the neutral one of a bare O vacancy. None under −4 was tried, and those over +4 only for some impurities and added protons. The defect's own images are removed by that model too, with static permittivities, and its cell is lined up with the clean stack at the far atoms. Each binding energy is calculated as a difference from the same line in a gas, and put on an absolute scale by the measured Si 2p at 107.3 eV in SiH₄ (as given in Ozaki, arXiv:1607.05544, 2016). A shift uses no measured value. The valence edge of Si is its bulk's, at the layer's middle in the clean stack, in each functional's own bands, and a crystal's includes spin–orbit coupling. Its distance from this cell's last filled level is our DFT code's, with r²SCAN's for PBEsol. A measurement from the Fermi level is higher by that level's height over the edge. Against measurements, this study's HSE06 values (r²SCAN's at metals) were off on average by 0.32 eV (28.4%) in 55 shifts of atoms at interfaces or defects (with the right sign in 50 of the 51 of 0.3 eV or more), 0.33 eV (12.1%) in 16 shifts between layers (with the right sign in 16 of the 16 of 0.3 eV or more) and 0.42 eV (42% of a typical shift of 1 eV) in 38 lines counted from another element's or from a metal's Fermi level. Our marks are 25% with nine right signs in ten for each of the first two groups, and 0.5 eV for the third. By those, the first misses. Without GeO₂'s values, whose miss led us to change Ge's PAW file, the first group was 0.29 eV (26.6%) off, and the first misses. 49 more measured values have no calculated one. A measured peak's assignment to a bonding is itself often inferred, and some were measured on another shell, as Ga's and Ge's 3d. Of the shifts in the first two groups, Si's 36 were 0.20 eV (10.8%) off. As a test of the frozen core, HSE06's shifts between gas molecules were set against all-electron ΔSCF in PySCF: Si 2p was, on average over 5 shifts, 0.26 eV (12%) too large. Each value is one atom's, in one small model, and atoms of one bonding differ by a few tenths of an eV in a glass. The core is frozen but for the hole."], "members": [{"member": "+1.5%: interstitial H, 4.7 Å into the amorphous SiO₂ from interface 1: Si140, 5.4 Å from the defect's centre, with bonds to four O", "HSE06": 0.53, "r²SCAN": 0.52, "PBEsol": 0.48}, {"member": "-1.5%: interstitial H, 4.8 Å into the amorphous SiO₂ from interface 1: Si118, 4.6 Å from the defect's centre, with bonds to four O", "HSE06": 0.71, "r²SCAN": 0.7, "PBEsol": 0.64}, {"member": "0%: interstitial H, 4.8 Å into the amorphous SiO₂ from interface 1: Si135, 4.8 Å from the defect's centre, with bonds to four O", "HSE06": 0.72, "r²SCAN": 0.7, "PBEsol": 0.64}], "agreement": {"margin": 0.1, "all methods": {"on_each_member's_sign": {"agree": 3, "disagree": 0}, "on_each_pair's_order": {"agree": 2, "disagree": 0, "too_close_to_tell": 1}}, "r²SCAN against HSE06": {"on_each_member's_sign": {"agree": 3, "disagree": 0}, "on_each_pair's_order": {"agree": 2, "disagree": 0, "too_close_to_tell": 1}, "mean_difference": -0.0133, "mean_absolute_difference_as_percent_of_the_mean_size": 2.0, "mean_absolute_difference_in_changes_between_members_as_percent_of_their_mean_size": 5.3}, "PBEsol against HSE06": {"on_each_member's_sign": {"agree": 3, "disagree": 0}, "on_each_pair's_order": {"agree": 2, "disagree": 0, "too_close_to_tell": 1}, "mean_difference": -0.0667, "mean_absolute_difference_as_percent_of_the_mean_size": 10.2, "mean_absolute_difference_in_changes_between_members_as_percent_of_their_mean_size": 15.8}}}, {"quantity": "the change that the defect makes in an atom's O 1s binding energy, in eV, with the defect in charge −1", "methods_and_checks": ["XPS binding energies by ΔSCF in VASP 6.6.1, with plane waves to 420 eV and PAW potentials, in the screened hybrid HSE06, the meta-GGA r²SCAN and the GGA PBEsol, each self-consistent. A binding energy is the total energy with one core electron taken from one atom, less the ground state's, with the atoms held. The valence electrons relax about the hole. The hole is spherical and has no spin, and the other core electrons are frozen, so there are no multiplets, spin–orbit splittings, satellites or widths. The structures were relaxed beforehand in our DFT code's HSE06. The runs have the one k-point (¼, ¼, ¼). The electron leaves the cell, and the hole's periodic images are removed by this study's own solution of Komsa and Pasquarello's model, with the layers' calculated optical permittivities. That leaves a lone hole at its nearest interface, with the thick layer on each side going on for ever, and with any layer of under 8.5 Å between them as it is. No layer has free carriers. The defect has the lowest form that a search found near its site, from starts that were built by rule or proposed by learned potentials. It's named as it was built, and its bonds show what it became. Only a few of the added and near atoms have a hole. Most near ones were picked for a bond to an added atom or for the largest change of their potential in our DFT code, so they aren't typical. Each charge has the spin that a search for lower electronic states found in our DFT code, and keeps it with the hole. Of the charges that stayed at the defect, those given are up to three that HSE06 has lowest as the Fermi level crosses the gap of Si, with the one at its top, and the neutral one of a bare O vacancy. None under −4 was tried, and those over +4 only for some impurities and added protons. The defect's own images are removed by that model too, with static permittivities, and its cell is lined up with the clean stack at the far atoms. Each binding energy is calculated as a difference from the same line in a gas, and put on an absolute scale by the measured O 1s at 539.9 eV in H₂O (as given in Huang, J. Chem. Theory Comput., 20, 7990, 2024). A shift uses no measured value. The valence edge of Si is its bulk's, at the layer's middle in the clean stack, in each functional's own bands, and a crystal's includes spin–orbit coupling. Its distance from this cell's last filled level is our DFT code's, with r²SCAN's for PBEsol. A measurement from the Fermi level is higher by that level's height over the edge. Against measurements, this study's HSE06 values (r²SCAN's at metals) were off on average by 0.32 eV (28.4%) in 55 shifts of atoms at interfaces or defects (with the right sign in 50 of the 51 of 0.3 eV or more), 0.33 eV (12.1%) in 16 shifts between layers (with the right sign in 16 of the 16 of 0.3 eV or more) and 0.42 eV (42% of a typical shift of 1 eV) in 38 lines counted from another element's or from a metal's Fermi level. Our marks are 25% with nine right signs in ten for each of the first two groups, and 0.5 eV for the third. By those, the first misses. Without GeO₂'s values, whose miss led us to change Ge's PAW file, the first group was 0.29 eV (26.6%) off, and the first misses. 49 more measured values have no calculated one. A measured peak's assignment to a bonding is itself often inferred, and some were measured on another shell, as Ga's and Ge's 3d. Of the shifts in the first two groups, O's 12 were 0.50 eV (32.1%) off. As a test of the frozen core, HSE06's shifts between gas molecules were set against all-electron ΔSCF in PySCF: O 1s was, on average over 15 shifts, 0.02 eV (1%) off. Each value is one atom's, in one small model, and atoms of one bonding differ by a few tenths of an eV in a glass. The core is frozen but for the hole."], "members": [{"member": "+1.5%: interstitial H, 5.3 Å into the amorphous SiO₂ from interface 2: O163, 2.3 Å from the defect's centre, with bonds to two Si", "HSE06": -2.77, "r²SCAN": -2.74, "PBEsol": -2.6}, {"member": "+1.5%: interstitial H, 5.3 Å into the amorphous SiO₂ from interface 2: O198, 4.3 Å from the defect's centre, with bonds to two Si", "HSE06": -0.53, "r²SCAN": -0.53, "PBEsol": -0.49}, {"member": "-1.5%: interstitial H, 5.1 Å into the amorphous SiO₂ from interface 2: O176, 3.2 Å from the defect's centre, with bonds to two Si", "HSE06": -2.37, "r²SCAN": -2.35, "PBEsol": -2.2}, {"member": "-1.5%: interstitial H, 5.1 Å into the amorphous SiO₂ from interface 2: O198, 3.3 Å from the defect's centre, with bonds to two Si", "HSE06": -0.85, "r²SCAN": -0.84, "PBEsol": -0.8}, {"member": "0%: interstitial H, 4.5 Å into the amorphous SiO₂ from interface 1: O169, 2.3 Å from the defect's centre, with bonds to two Si", "HSE06": -2.72, "r²SCAN": -2.68, "PBEsol": -2.54}, {"member": "0%: interstitial H, 4.5 Å into the amorphous SiO₂ from interface 1: O198, 3.0 Å from the defect's centre, with bonds to two Si", "HSE06": -0.89, "r²SCAN": -0.87, "PBEsol": -0.82}], "agreement": {"margin": 0.1, "all methods": {"on_each_member's_sign": {"agree": 6, "disagree": 0}, "on_each_pair's_order": {"agree": 13, "disagree": 0, "too_close_to_tell": 2}}, "r²SCAN against HSE06": {"on_each_member's_sign": {"agree": 6, "disagree": 0}, "on_each_pair's_order": {"agree": 13, "disagree": 0, "too_close_to_tell": 2}, "mean_difference": 0.02, "mean_absolute_difference_as_percent_of_the_mean_size": 1.2, "mean_absolute_difference_in_changes_between_members_as_percent_of_their_mean_size": 1.4}, "PBEsol against HSE06": {"on_each_member's_sign": {"agree": 6, "disagree": 0}, "on_each_pair's_order": {"agree": 13, "disagree": 0, "too_close_to_tell": 2}, "mean_difference": 0.113, "mean_absolute_difference_as_percent_of_the_mean_size": 6.7, "mean_absolute_difference_in_changes_between_members_as_percent_of_their_mean_size": 6.3}}}, {"quantity": "the change that the defect makes in an atom's Si 2p binding energy, in eV, with the defect in charge −1", "methods_and_checks": ["XPS binding energies by ΔSCF in VASP 6.6.1, with plane waves to 420 eV and PAW potentials, in the screened hybrid HSE06, the meta-GGA r²SCAN and the GGA PBEsol, each self-consistent. A binding energy is the total energy with one core electron taken from one atom, less the ground state's, with the atoms held. The valence electrons relax about the hole. The hole is spherical and has no spin, and the other core electrons are frozen, so there are no multiplets, spin–orbit splittings, satellites or widths. The structures were relaxed beforehand in our DFT code's HSE06. The runs have the one k-point (¼, ¼, ¼). The electron leaves the cell, and the hole's periodic images are removed by this study's own solution of Komsa and Pasquarello's model, with the layers' calculated optical permittivities. That leaves a lone hole at its nearest interface, with the thick layer on each side going on for ever, and with any layer of under 8.5 Å between them as it is. No layer has free carriers. The defect has the lowest form that a search found near its site, from starts that were built by rule or proposed by learned potentials. It's named as it was built, and its bonds show what it became. Only a few of the added and near atoms have a hole. Most near ones were picked for a bond to an added atom or for the largest change of their potential in our DFT code, so they aren't typical. Each charge has the spin that a search for lower electronic states found in our DFT code, and keeps it with the hole. Of the charges that stayed at the defect, those given are up to three that HSE06 has lowest as the Fermi level crosses the gap of Si, with the one at its top, and the neutral one of a bare O vacancy. None under −4 was tried, and those over +4 only for some impurities and added protons. The defect's own images are removed by that model too, with static permittivities, and its cell is lined up with the clean stack at the far atoms. Each binding energy is calculated as a difference from the same line in a gas, and put on an absolute scale by the measured Si 2p at 107.3 eV in SiH₄ (as given in Ozaki, arXiv:1607.05544, 2016). A shift uses no measured value. The valence edge of Si is its bulk's, at the layer's middle in the clean stack, in each functional's own bands, and a crystal's includes spin–orbit coupling. Its distance from this cell's last filled level is our DFT code's, with r²SCAN's for PBEsol. A measurement from the Fermi level is higher by that level's height over the edge. Against measurements, this study's HSE06 values (r²SCAN's at metals) were off on average by 0.32 eV (28.4%) in 55 shifts of atoms at interfaces or defects (with the right sign in 50 of the 51 of 0.3 eV or more), 0.33 eV (12.1%) in 16 shifts between layers (with the right sign in 16 of the 16 of 0.3 eV or more) and 0.42 eV (42% of a typical shift of 1 eV) in 38 lines counted from another element's or from a metal's Fermi level. Our marks are 25% with nine right signs in ten for each of the first two groups, and 0.5 eV for the third. By those, the first misses. Without GeO₂'s values, whose miss led us to change Ge's PAW file, the first group was 0.29 eV (26.6%) off, and the first misses. 49 more measured values have no calculated one. A measured peak's assignment to a bonding is itself often inferred, and some were measured on another shell, as Ga's and Ge's 3d. Of the shifts in the first two groups, Si's 36 were 0.20 eV (10.8%) off. As a test of the frozen core, HSE06's shifts between gas molecules were set against all-electron ΔSCF in PySCF: Si 2p was, on average over 5 shifts, 0.26 eV (12%) too large. Each value is one atom's, in one small model, and atoms of one bonding differ by a few tenths of an eV in a glass. The core is frozen but for the hole."], "members": [{"member": "+1.5%: interstitial H, 5.3 Å into the amorphous SiO₂ from interface 2: Si140, bonded to the added H, with bonds to four O and one H", "HSE06": -2.39, "r²SCAN": -2.35, "PBEsol": -2.24}, {"member": "-1.5%: interstitial H, 5.1 Å into the amorphous SiO₂ from interface 2: Si118, bonded to the added H, with bonds to four O and one H", "HSE06": -2.23, "r²SCAN": -2.19, "PBEsol": -2.1}, {"member": "0%: interstitial H, 4.5 Å into the amorphous SiO₂ from interface 1: Si135, bonded to the added H, with bonds to four O and one H", "HSE06": -2.15, "r²SCAN": -2.11, "PBEsol": -2.01}], "agreement": {"margin": 0.1, "all methods": {"on_each_member's_sign": {"agree": 3, "disagree": 0}, "on_each_pair's_order": {"agree": 2, "disagree": 0, "too_close_to_tell": 1}}, "r²SCAN against HSE06": {"on_each_member's_sign": {"agree": 3, "disagree": 0}, "on_each_pair's_order": {"agree": 2, "disagree": 0, "too_close_to_tell": 1}, "mean_difference": 0.04, "mean_absolute_difference_as_percent_of_the_mean_size": 1.8, "mean_absolute_difference_in_changes_between_members_as_percent_of_their_mean_size": 0.0}, "PBEsol against HSE06": {"on_each_member's_sign": {"agree": 3, "disagree": 0}, "on_each_pair's_order": {"agree": 2, "disagree": 0, "too_close_to_tell": 1}, "mean_difference": 0.14, "mean_absolute_difference_as_percent_of_the_mean_size": 6.2, "mean_absolute_difference_in_changes_between_members_as_percent_of_their_mean_size": 8.3}}}]}